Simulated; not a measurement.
{"formula": "Rb2KScBr6", "space_group": "P2_1/c", "property": "relaxed structure and formation energy", "method": {"name": "r²SCAN+rVV10", "program": "dft"}, "notes": ["A learned potential took the relaxation's first steps, and DFT finished it. No distortion of lower symmetry was looked for, except any that an order of spins or orbitals brings, so the crystal may be unstable against one.", "The hull is built from a list of measured and predicted phases of these elements, in the same method. Most of those were relaxed by a learned potential and then loosely by DFT, which in a few left the potential's cell as it was.", "In our tests the cohesive energies of 22 transition metals missed by 0.4 eV per atom on average, and a compound carries its elements' errors in proportion.", "A label such as Br1 counts that element's sites, in the structure's order.", "The formation energy is relative to bcc Rb, bcc K, hcp Sc (ferromagnetic in r²SCAN+rVV10, unlike the real metal; the moments lower that metal by about 40 meV per Sc atom) and solid Br₂.", "The gap of a halide in r²SCAN+rVV10 is typically 25 to 35% too narrow, by our tests."], "caution": "Some of these results are doubtful; see the notes after them.", "values": {"formation_energy_eV_per_atom": -2.006, "energy_above_hull_meV_per_atom": 12, "cohesive_energy_eV_per_atom": 3.57, "band_gap_eV": 3.83, "gap_is_direct": false, "least_direct_gap_eV": 3.88, "density_g_per_cm3": 3.51, "volume_Å3_per_atom": 34.78, "magnetic_order": "none", "dimensions_of_bonding": 3, "is_polar": false, "nearest_neighbours_Å": {"Sc–Br": 2.64, "K–Br": 3.13, "Rb–Br": 3.39}, "neighbours": {"Rb": "8 Br at 3.39 to 3.85 Å [1 more Br at 4.38 Å]", "K": "6 Br (2 at 3.13, 2 at 3.17 and 2 at 3.18 Å) [KBr₆ octahedron, angles 86 to 94°]", "Sc": "6 Br (2 at 2.64 and 4 at 2.66 Å) [ScBr₆ octahedron]", "Br1": "1 Sc at 2.64 Å, 1 K at 3.13 Å and 2 Rb at 3.41 and 3.42 Å", "Br2": "1 Sc at 2.66 Å, 1 K at 3.18 Å and 3 Rb (1 at 3.39, 1 at 3.63 and 1 at 3.85 Å)", "Br3": "1 Sc at 2.66 Å, 1 K at 3.17 Å and 3 Rb (1 at 3.48, 1 at 3.65 and 1 at 3.80 Å)"}, "lowest_mixture_of_other_formulas": [{"formula": "Rb3ScBr6", "space_group": "Pnma", "share_of_atoms": 0.667, "formation_energy_eV_per_atom": -2.027, "structure_is_by_analogy": true}, {"formula": "K3ScBr6", "space_group": "P2_1/c", "share_of_atoms": 0.333, "formation_energy_eV_per_atom": -2.0, "structure_is_by_analogy": true}], "energy_above_that_mixture_meV_per_atom": 12}, "structure": {"cell": {"a": 7.596, "b": 8.206, "c": 13.537, "beta": 124.47}, "sites": [["Rb", "4e", 0.283, 0.0805, 0.753], ["K", "2a", 0, 0, 0], ["Sc", "2d", 0.5, 0, 0.5], ["Br", "4e", 0.1779, 0.0214, 0.2723], ["Br", "4e", 0.2539, 0.6692, 0.0444], ["Br", "4e", 0.3827, 0.2214, 0.0478]], "relaxed_in": "r²SCAN+rVV10", "before_relaxation": {"source": "a calculated one from the Open Quantum Materials Database", "space_group": "P2_1/c", "cell": {"a": 7.892, "b": 8.278, "c": 13.857, "beta": 124.69}, "sites": [["Rb", "4e", 0.2771, 0.0785, 0.7526], ["K", "2a", 0, 0, 0], ["Sc", "2d", 0.5, 0, 0.5], ["Br", "4e", 0.18, 0.0167, 0.2758], ["Br", "4e", 0.2706, 0.6702, 0.0496], ["Br", "4e", 0.3818, 0.2229, 0.0458]]}}, "notes_on_the_results": {"notes": ["Learned potentials relaxed some other structures of this formula and put them higher, and DFT didn't calculate them, so one may still be lower.", "No moments survive from a start with parallel spins.", "The band gap is indirect, from the zone-boundary point k = (0, 0.5, 0.5) to Γ. The least direct gap lies at the zone-boundary point k = (0.5, 0.5, −0.5). Here k is in the reciprocal axes of the conventional cell."], "on_the_method": {"known_error": "On compounds with a large volume per atom in our tests, it missed measured formation enthalpies by 0.06 eV per atom and volumes by 1.7% on average. Its competing phases and elements may have used any of our builds. Put on one zero, their energies agreed within 0.13 meV per atom in nine of ten, but about one magnetic run in fifty ended in another state."}}, "run_times": {"relaxation_and_ground_state": ["The learned potential PET-MAD, first guess at the structure, which DFT may not use (20 atoms): 11 s on 4 vCPUs (AMD EPYC).", "r²SCAN+rVV10 single point, 2 runs (20 atoms): 8 s (18 k-points, spin-polarised) and 12 s (60 k-points) on 16 vCPUs.", "r²SCAN+rVV10 relaxation (20 atoms, 18 k-points, 6 steps): 14 s on 16 vCPUs (Intel Xeon).", "r²SCAN+rVV10 single point with band energies, 2 runs (20 atoms, 18 k-points): 13 s (bands at 35 k-points) and 14 s (bands at 46 k-points) on 16 vCPUs (AMD EPYC).", "Together these used 17 vCPU-minutes."]}}